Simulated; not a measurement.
{"formula": "BaAl(BO3)F2", "space_group": "P-62c", "property": "point defect", "of": {"defect": "Si on B's site"}, "method": {"name": "HSE06 supercell at one k-point, with the atoms held where r²SCAN left them after a search in PBEsol, and corrected for its size", "program": "VASP 6.6.1, with our DFT code for the band gap and the permittivities, and pydefect 0.10.1 for the correction", "known_error": "Twenty donors' levels were 0.13 eV from measured ones on average, but the eight deeper than 0.1 eV were 0.3 off and the worst 1.2."}, "notes": ["Charges from +1 to −3 were calculated, in a supercell of 64 atoms whose images lie 9.8 Å apart. There, at one mean-value k-point, away from Γ, VASP relaxed 16 defect structures with PBEsol, and then, with r²SCAN, the best at each charge that the defect held. A relaxation stops, often at its first step in the second functional, once it is predicted to gain under 4 meV more in the first or 8 meV in the second, and that gain is counted. One that runs out of steps may have up to 50 meV left. The size correction (after Kumagai and Oba) uses a static permittivity of 8.7 to 9.3 by axis.", "Only the nearest neighbours are listed, so longer bonds may be left out.", "The remaining notes are on the crystal's structure and ground state.", "The gap in r²SCAN is typically 20 to 30% too narrow, by our tests."], "caution": "Some of these results are doubtful; see the notes after them.", "values": {"host_band_gap_eV": 8.3, "stable_charges": null, "transition_levels": [{"charges": "+1/-1", "above_valence_band_eV": 6.13, "below_conduction_band_eV": 2.17}, {"charges": "-1/-3", "above_valence_band_eV": null, "below_conduction_band_eV": null}]}, "structure": {"cell": {"a": 4.887, "c": 9.373}, "sites": [["Ba", "2a", 0, 0, 0], ["Al", "2c", "1/3", "2/3", 0.25], ["B", "2d", "2/3", "1/3", 0.25], ["O", "6h", 0.3829, 0.0555, 0.25], ["F", "4f", "1/3", "2/3", 0.0538]], "relaxed_in": "r²SCAN", "starting_structure": "a measured one from the Crystallography Open Database"}, "ground_state": {"method": "r²SCAN", "program": "our DFT code", "energy_above_hull_meV_per_atom": 0, "magnetic_order": "none"}, "notes_on_the_results": {"notes": ["VASP then ran HSE06 on five of the defect's structures and on the perfect cell, with the atoms held. Those are the states that were stable in r²SCAN or might become so, and the hybrid hasn't tested any other charge. The valence-band top is the perfect cell's highest level, moved by r²SCAN's step from its k-point to the true top, and the gap of 8.3 eV is HSE06's by our DFT code.", "The study in r²SCAN has these doubts. At a charge of −3, but for the move of the conduction-band bottom to HSE06's, electrons are bound hardly more deeply than in the perfect crystal, if at all, and may lie on the host. So that charge isn't counted. Whether a charge more negative than −1 is stable isn't known, since that turns on an energy that this method can't give. The hybrid ran only on its structures, so a level beside a charge of −3 isn't settled here either.", "As the Fermi level rises through the gap, the defect's charge seems to go from +1 to −1, then −3. (+1/−1) lies 6.13 eV above the valence-band top and 2.17 eV below the conduction-band bottom. It takes more than one electron at once (negative U), and there the charge 0 lies 0.43 eV higher. (−1/−3) isn't settled, and came out 8.21 eV above the valence-band top and 0.09 eV below the conduction-band bottom. It takes more than one electron at once (negative U), and there the charge −2 lies 0.20 eV higher.", "Counting from the valence-band top, the study from r²SCAN's energies, in the same gap, has (+1/−1) at 6.12 eV; (−1/−3) at 8.24 eV. Not all of that study's levels are settled.", "At a charge of +1, it has 3 O at 1.59 Å and 1 F at 1.67 Å, where B had 3 O at 1.37 Å, and lies 0.4 Å off the site, and one F atom has moved 0.8 Å towards the defect's site. At a charge of −1, it has 3 O at 1.68 Å, where B had 3 O at 1.37 Å, and lies 0.4 Å off the site. At a charge of −3, it has 3 O at 1.76 to 1.90 Å, where B had 3 O at 1.37 Å, and lies 0.5 Å off the site, and one O atom has moved 1.5 Å off its site.", "That near the conduction-band bottom, and at so high a charge, (−1/−3) may not lie in the gap at all, given the error of the correction for the cell's size.", "HSE06 often makes so wide a gap too narrow, by a few tenths of an eV or, in the widest, by over 2 eV, so levels may lie further from one edge or both than is given, and one just inside the true gap may be missed.", "The remaining notes are on the crystal's structure and ground state.", "The crystal's relaxation began in space group P-6 with 16 atoms in the primitive cell, and ended within 0.03 Å of the higher symmetry of space group P-62c."]}, "run_times": {"this_property": ["Our DFT code, r²SCAN single point (16 atoms, 75 k-points): 14 s on 4 vCPUs (AMD EPYC).", "Our DFT code, HSE06 single point with band energies (16 atoms, 32 k-points, bands at 2 k-points): 30 s on 16 vCPUs (AMD EPYC).", "Our DFT code, r²SCAN single point with band energies (16 atoms, 108 k-points, bands at 4 k-points): 13 s on 4 vCPUs (AMD EPYC).", "Our DFT code, r²SCAN DFPT Γ-point phonons, permittivity and Born charges with their ground state (16 atoms, 75 k-points, further k-points of its own for the field's response): 26 s on 16 vCPUs (AMD EPYC).", "pydefect, finite-size charge corrections, 21 runs: 2 to 4 s each on 4 vCPUs (AMD EPYC), summing to 58 s.", "Its runs, timed or not, include those on the perfect crystal, and the semilocal search for the defect's structures."]}}